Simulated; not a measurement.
{"formula": "AlPO4·2H2O", "space_group": "P2_1/c", "property": "orbital make-up of the electronic states", "method": {"name": "r²SCAN, with Löwdin's projections of the states", "program": "our DFT code", "known_error": "In our tests on 61 crystals, our DFT code and VASP agreed within 0.05 eV on a centre and 1 point on a share nine times in ten, but another choice of orbitals often changes a share by 10 to 60% of itself, and typically moves a centre by 0.1 eV, or by 0.3 for an early metal's d and 0.7 for a metal's p."}, "notes": ["Our DFT code projects the states on free atoms' orbitals, made orthogonal by Löwdin's method, and our own script averages over energy, so counts and shares are approximate.", "A shell's centre is the mean energy of the middle 80% of its filled states, over all its element's atoms, and its marks are the means around their 10% and 90% points. Its count includes its share of the bonds, so a formally empty shell has one too.", "What a shell has below the lowest energy that is counted, as in the 2s bands of N, O and F, is left out, so its count can be short.", "Energies are from the valence-band top, and states are counted down to −12 eV. A shell may have gaps between its marks, so its centre is a mean and needn't be a level. Weight in a distant band can pull a mark far out, and the centre too.", "The shares of the highest filled and the lowest empty state are means over any states that are degenerate with them. Those within 0.3 eV can differ, since a flatter band nearby can outweigh that state.", "The remaining notes are on the crystal's structure and ground state.", "The gap in r²SCAN is typically 20 to 30% too narrow, by our tests."], "caution": "Some of these results are doubtful; see the notes after them.", "structure": {"cell": {"a": 5.167, "b": 9.56, "c": 9.816, "beta": 121}, "sites": [["Al", "4e", 0.102, 0.1769, 0.1971], ["H", "4e", 0.1158, 0.04, 0.7721], ["H", "4e", 0.2944, 0.1657, 0.5004], ["H", "4e", 0.394, 0.5638, 0.322], ["H", "4e", 0.4364, 0.6698, 0.0292], ["P", "4e", 0.2733, 0.6446, 0.682], ["O", "4e", 0.09, 0.6754, 0.7625], ["O", "4e", 0.1296, 0.7163, 0.5193], ["O", "4e", 0.189, 0.557, 0.3044], ["O", "4e", 0.2837, 0.0155, 0.1674], ["O", "4e", 0.3522, 0.1422, 0.4228], ["O", "4e", 0.4053, 0.2027, 0.7124]], "relaxed_in": "r²SCAN", "starting_structure": "a measured one from the Crystallography Open Database"}, "values": {"filled_shells": {"Al 3p": {"electrons_per_atom": 0.7, "centre_eV": -5.24, "lower_mark_eV": -7.8, "upper_mark_eV": -2.4}, "H 1s": {"electrons_per_atom": 0.4, "centre_eV": -6.98, "lower_mark_eV": -7.9, "upper_mark_eV": -4.3}, "P 3p": {"electrons_per_atom": 1.1, "centre_eV": -5.07, "lower_mark_eV": -6.9, "upper_mark_eV": -2.4}, "O 2p": {"electrons_per_atom": 5.1, "centre_eV": -3.16, "lower_mark_eV": -7.3, "upper_mark_eV": -0.6}}, "shares_within_0.3_eV_of_the_valence_band_top_percent": {"O 2p": 98, "the rest": 1}, "shares_within_0.3_eV_of_the_conduction_band_bottom_percent": {"H 1s": 36, "Al 3p": 3, "O 2p": 3, "the rest": 58}, "shares_of_the_highest_filled_state_percent": {"O 2p": 99, "the rest": 1}, "shares_of_the_lowest_empty_state_percent": {"H 1s": 38, "O 2p": 1, "the rest": 60}}, "ground_state": {"method": "r²SCAN", "program": "our DFT code", "energy_above_hull_meV_per_atom": 0, "magnetic_order": "none"}, "notes_on_the_results": {"notes": ["The rest of the states lies in shells that aren't named, such as most elements' outer s, or in no orbital, as between the atoms. At the conduction-band bottom it is so large that the named shells are a poor description."]}, "run_times": {"this_property": ["Our DFT code, r²SCAN single point with density of states (48 atoms, 45 k-points, 462-point k-mesh for the density of states): 63 s on 16 vCPUs (AMD EPYC)."]}}